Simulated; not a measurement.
{"formula": "Ta3Al2C", "space_group": "P4_132", "property": "dilute substitutional solute", "of": {"solute": "Bi"}, "method": {"name": "r²SCAN supercell, relaxed in a fixed cell and corrected for its strain", "program": "dft", "known_error": "In pure non-magnetic metals, plain r²SCAN missed 22 measured heats of solution by 0.13 eV on average and up to 0.5, 32 changes of volume by 0.6 Å³ and up to 3.8, with transition metals' the worst, and 18 bindings with a vacancy by 0.07 eV and up to 0.2, and all three heats at saturation were 0.3 to 0.7 eV too high; no compound was checked."}, "notes": ["One atom of Bi took the place of one of Al or Ta or C in a supercell of 48 atoms that repeats every 10.0 Å, and the atoms were relaxed in the fixed cell. Each of three unlike sites was calculated.", "The values leave out spin–orbit coupling."], "values": {"replaces": "Al", "heat_of_solution_from_its_element_eV": 2.87, "chemical_potential_of_the_replaced_atom_for_that_heat_from_its_element_eV": -0.42, "heat_of_solution_at_saturation_eV": 2.87, "change_of_volume_Å3_per_solute_atom": 7.2}, "structure": {"cell": {"a": 7.059}, "sites": [["Ta", "12d", 0.125, 0.2049, 0.4549], ["Al", "8c", 0.0704, 0.0704, 0.0704], ["C", "4a", 0.375, 0.375, 0.375]], "relaxed_in": "r²SCAN", "starting_structure": "a calculated one from the Materials Project"}, "ground_state": {"method": "r²SCAN", "program": "dft", "energy_above_hull_meV_per_atom": 0, "magnetic_order": "none"}, "notes_on_the_results": {"notes": ["Its heat of solution on Al is 2.87 eV, counted from rhombohedral Bi (space group R-3m). That is for the growth of the host that favours the solute most, with a chemical potential, counted from the element at 0 K, of −0.42 eV for Al, in equilibrium with solid Ta₂Al from the Materials Project and solid Ta₂C from the Materials Project. The heat would be 5.41 eV on Ta and 7.07 eV on C, in the growth that favours each. So those differences needn't be site preferences. The Bi prefers the site of Al to that of Ta by 2.60 eV where the host is grown poorest in Al, the site of Al to that of Ta by 2.51 eV where it is poorest in Ta, and the site of Al to that of Ta by 2.59 eV where it is poorest in C. None of the compounds of Bi that were calculated would form first in that growth, so the heat at saturation is the same. The higher the heat at saturation, the less dissolves.", "With the Bi on Al, relaxing moves the nearest atoms: 3 Al by 0.16 Å outwards; 9 Ta by 0.05 Å outwards on average. The Bi ends 0.04 Å off the site, and as nearest neighbours has 3 Al at 2.77 Å and 9 Ta at 2.96 to 3.06 Å. By the cell's stress and the host's bulk modulus, each atom of Bi would swell the crystal by 7.2 Å³, or 49% of a mean atom's volume. For the fixed cell's strain, 0.03 eV has been taken off its energy there. This state has no moments, and no run started with one on the solute.", "On Ta the Bi would change the volume by +10.0 Å³, and has 2 C at 2.45 Å. On C it would change the volume by +34.9 Å³, and has 6 Ta at 2.56 Å.", "No site between the atoms was calculated. Each cell was relaxed again after the Bi had been pushed 0.3 Å off its place, so that no symmetry could hold it. That gained no more than 0.02 eV. A lower form may still have been missed. Zero-point motion and the entropy of vibrations are left out."]}, "run_times": {"this_property": ["Choice of a supercell: 2 s on 16 vCPUs (AMD EPYC).", "r²SCAN single point (24 atoms, 432 k-points): 13 s on 16 vCPUs (AMD EPYC).", "r²SCAN single point, 8 runs: from 11 s (24 atoms, 432 k-points) to 2.4 min (48 atoms, 6×6×6 k-mesh) on 16 vCPUs (AMD EPYC), summing to 6.1 min.", "r²SCAN relaxation in a fixed cell, 9 runs (48 atoms, 3×3×3 k-mesh): from 19 s (4 steps) to 48 s (6 steps) on 16 vCPUs (AMD EPYC), summing to 4.7 min.", "Together these used 2.9 vCPU-hours.", "Its runs, timed or not, include those on the perfect crystal, but not any shared ones behind its elements' energies and its competing phases."]}}